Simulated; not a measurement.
{"formula": "BaLaAgS3", "space_group": "Pnma", "property": "electric field gradients and quadrupole couplings", "method": {"name": "r²SCAN+rVV10", "program": "dft", "known_error": "In our tests on 74 crystals, 83 quadrupole couplings of various elements lay typically 10% from the measured ones, and within 25% four times in five, though small ones can be far off."}, "notes": ["The gradients are for atoms at rest. Vzz is the tensor's principal value of largest size. A coupling is the size of eQVzz/h, for the isotope's tabulated quadrupole moment Q (Stone, IAEA, INDC(NDS)-0833, 2021). A site's number counts its element's sites in the structure's order.", "The remaining notes are on the crystal's structure and ground state.", "r²SCAN+rVV10 puts Cu's and Ag's filled d levels too high, so such a compound's gap is typically 0.6 to 1.1 eV too narrow, and can close."], "caution": "Some of these results are doubtful; see the notes after them.", "values": {"sites": {"Ag": {"Vzz_1e21_V_per_m2": -2.72, "asymmetry": 0.82}, "Ba": {"Vzz_1e21_V_per_m2": -2.14, "asymmetry": 0.92, "isotope": "137Ba", "quadrupole_coupling_size_MHz": 12.2, "highest_NQR_line_MHz": 6.91}, "La": {"Vzz_1e21_V_per_m2": -3.39, "asymmetry": 0.94, "Vzz_axis": "along b", "isotope": "139La", "quadrupole_coupling_size_MHz": 16.9, "highest_NQR_line_MHz": 3.28}, "S1": {"Vzz_1e21_V_per_m2": 5.38, "asymmetry": 0.03, "isotope": "33S", "quadrupole_coupling_size_MHz": 9.02, "highest_NQR_line_MHz": 4.51}, "S2": {"Vzz_1e21_V_per_m2": -5.2, "asymmetry": 0.81, "isotope": "33S", "quadrupole_coupling_size_MHz": 8.73, "highest_NQR_line_MHz": 4.82}, "S3": {"Vzz_1e21_V_per_m2": 6.13, "asymmetry": 0.06, "isotope": "33S", "quadrupole_coupling_size_MHz": 10.3, "highest_NQR_line_MHz": 5.15}}}, "structure": {"cell": {"a": 10.778, "b": 4.237, "c": 13.64}, "sites": [["Ag", "4c", 0.2388, 0.25, 0.2227], ["Ba", "4c", 0.2713, 0.25, 0.4978], ["La", "4c", 0.0109, 0.25, 0.7407], ["S", "4c", 0.0466, 0.25, 0.1171], ["S", "4c", 0.2568, 0.25, 0.8298], ["S", "4c", 0.4208, 0.25, 0.1067]], "relaxed_in": "r²SCAN+rVV10", "starting_structure": "a calculated one from the Open Quantum Materials Database"}, "ground_state": {"method": "r²SCAN+rVV10", "program": "dft", "energy_above_hull_meV_per_atom": 0, "magnetic_order": "none"}, "notes_on_the_results": {"notes": ["Where the asymmetry is near 1, Vzz's sign and axis say little.", "The remaining notes are on the crystal's structure and ground state.", "Learned potentials relaxed some other structures of this formula and put them higher, and DFT didn't calculate them, so one may still be lower."]}, "run_times": {"this_property": ["r²SCAN+rVV10 single point with electric field gradients (24 atoms, 72 k-points): 15 s on 16 vCPUs (AMD EPYC)."]}}